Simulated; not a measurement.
{"formula": "C4H3Br3N2", "space_group": "P-1", "property": "refractive index and optical absorption", "method": {"name": "r²SCAN+rVV10 by independent particles, moved to HSE06's gap, without excitons, local fields, phonons or spin–orbit coupling", "program": "dft", "known_error": "In our tests on three crystals of molecules or rare-gas atoms the refractive index was 6 to 9% too high, partly because their relaxed cells are denser than the measured ones."}, "notes": ["Local fields, which are strong in a molecule or a molecular ion, would lower the index most along its bonds, and can halve the birefringence.", "The onsets rest on HSE06's gap, which is too narrow in such crystals, and leave out excitons, which lower a real edge and so take back much of that error, or reverse it. In our two tests, that gap lay 0.3 and 0.4 eV above the measured edge of absorption.", "Coordinates of k are in the reciprocal axes of the conventional cell.", "The remaining notes are on the crystal's structure and ground state.", "In a crystal of molecules, the gap in r²SCAN+rVV10 was typically 35 to 45% narrower than by G₀W₀ in our tests."], "structure": {"cell": {"a": 6.775, "b": 6.987, "c": 15.949, "alpha": 78.2, "beta": 83.35, "gamma": 89.29}, "sites": [["C", "2i", 0.0223, 0.2005, 0.1035], ["C", "2i", 0.0468, 0.2659, 0.9675], ["C", "2i", 0.1683, 0.7878, 0.9175], ["C", "2i", 0.1953, 0.685, 0.6139], ["C", "2i", 0.2379, 0.4098, 0.5326], ["C", "2i", 0.2711, 0.7049, 0.4537], ["C", "2i", 0.2955, 0.5667, 0.4036], ["C", "2i", 0.3124, 0.7181, 0.0608], ["H", "2i", 0.0924, 0.8055, 0.6012], ["H", "2i", 0.1282, 0.5732, 0.6669], ["H", "2i", 0.2994, 0.825, 0.1023], ["H", "2i", 0.3339, 0.7381, 0.6302], ["H", "2i", 0.4536, 0.74, 0.0198], ["H", "2i", 0.305, 0.5698, 0.0996], ["N", "2i", 0.1517, 0.7451, 0.0066], ["N", "2i", 0.1566, 0.234, 0.0316], ["N", "2i", 0.2326, 0.6012, 0.5377], ["N", "2i", 0.2749, 0.383, 0.4531], ["Br", "2i", 0.096, 0.1423, 0.2151], ["Br", "2i", 0.148, 0.3179, 0.8514], ["Br", "2i", 0.1955, 0.2108, 0.6304], ["Br", "2i", 0.2823, 0.9759, 0.4296], ["Br", "2i", 0.3472, 0.6084, 0.284], ["Br", "2i", 0.4094, 0.8205, 0.8485]], "relaxed_in": "r²SCAN+rVV10", "starting_structure": "a measured one from the Crystallography Open Database"}, "values": {"refractive_index_at_long_wavelengths": 1.8, "electronic_permittivity": 3.22, "refractive_index_at_589_nm": 1.83, "refractive_index_at_589_nm_by_polarisation": {"at 13° from a": 1.75, "at 11° from b": 1.77, "at 26° from c": 1.97}, "birefringence_at_long_wavelengths": 0.205, "birefringence_at_589_nm": 0.22, "abbe_number": 33, "onset_of_direct_absorption_at_1_per_μm_eV": 4.71, "onset_above_band_gap_eV": 0.29, "onset_of_direct_absorption_at_10_per_μm_eV": 5.4, "direct_absorption_at_589_nm_per_μm": 0, "efficiency_of_an_ideal_solar_cell_0.5_μm_thick_by_direct_absorption_percent": 0.0}, "ground_state": {"method": "r²SCAN+rVV10", "program": "dft", "energy_above_hull_meV_per_atom": 306, "magnetic_order": "none"}, "notes_on_the_results": {"notes": ["Every transition is moved up by 0.91 eV, which makes the least direct gap 4.43 eV, as in HSE06. That is also its band gap, to within 0.02 eV.", "The transition across r²SCAN+rVV10's least direct gap, at the zone-boundary point k = (0, 0.5, 0.5), is forbidden or nearly so: its Kane energy 2|p|²/m is under 0.01 eV. The first transition at that point whose mean Kane energy is 1 eV or more lies 1.12 eV higher.", "Some polarisation reaches 1 per μm at 4.64 eV, and at 5.11 eV all of them do, a spread of 0.47 eV. The first polarisation lies at 29° from a and the last at 45° from a, 73° apart.", "Up to 11 eV, the mean ε₂, smoothed by 0.1 eV, has 5 peaks, of which the lowest in energy and the most prominent are 3.6 at 5.6 eV, 2.7 at 7.0 eV, 3.7 at 7.9 eV and 4.6 at 10.2 eV."]}, "run_times": {"this_property": ["HSE06 single point with band energies (48 atoms, 9 k-points, bands at 7 k-points): 30 s on 32 vCPUs (Intel Xeon).", "r²SCAN+rVV10 single point with independent-particle optics (48 atoms, 32 k-points, 16-point k-mesh for the optics, 252 bands, k·p interpolation between the k-points): 48 s on 16 vCPUs (AMD EPYC).", "r²SCAN+rVV10 single point with independent-particle optics (48 atoms, 32 k-points, 1 k-point for the optics, 86 empty bands): 33 s on 16 vCPUs (AMD EPYC).", "Together these used 38 vCPU-minutes."]}}